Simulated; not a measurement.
{"formula": "C15H10N4", "space_group": "P-1", "property": "Bader charges", "method": {"name": "r²SCAN+rVV10, with Bader's analysis of an all-electron density by linearised augmented plane waves (LAPW), on the structure that was relaxed by PAW", "program": "dft", "known_error": "We give no figure for the error by LAPW, which is used since the crystal has a C–C bond under 1.3 Å. How the electrons of a short C–C bond, triple or double, are divided between its two carbons is sensitive to the method and the basis, so those carbons' own charges are less sure than an element's mean."}, "notes": ["Sites are numbered by element in the order of the structure's list, and are given only where an element's atoms differ by 0.05 e or more.", "A Bader charge is not an oxidation state: in a salt it's usually smaller, and in an alloy it also counts how the atoms share the space.", "Our own script averages the atoms' charges, and gives any maximum of the density on a bond between two like atoms of a non-metal or metalloid to those atoms."], "caution": "The crystal's structure or ground state is in some doubt; see the notes after the results.", "values": {"mean_charges_e": {"C": 0.3, "H": 0.05, "N": -1.23}, "charges_of_unlike_sites_e": {"C1": 0.0, "C2": -0.02, "C3": -0.22, "C4": 0.21, "C5": 0.02, "C6": 0.11, "C7": 0.38, "C8": 0.98, "C9": 0.52, "C10": 0.19, "C11": 0.95, "C12": 0.01, "C13": -0.01, "C14": 0.97, "C15": 0.38, "H1": 0.03, "H2": 0.04, "H3": 0.04, "H4": 0.05, "H5": 0.07, "H6": 0.08, "H7": 0.06, "H8": 0.04, "H9": 0.05, "H10": 0.01}, "mean_basin_volumes_Å3": {"C": 10.3, "H": 6.8, "N": 20.0}}, "structure": {"cell": {"a": 6.847, "b": 6.924, "c": 13.984, "alpha": 81.61, "beta": 90.38, "gamma": 71.29}, "sites": [["C", "2i", -0.0217, 0.2743, 0.0976], ["C", "2i", 0.0562, 0.1993, 0.7611], ["C", "2i", 0.0568, 0.7366, 0.9871], ["C", "2i", 0.0284, 0.2814, 0.1917], ["C", "2i", 0.0821, 0.2118, 0.8568], ["C", "2i", 0.0872, 0.7523, 0.0828], ["C", "2i", 0.0013, 0.7853, 0.4391], ["C", "2i", 0.1292, 0.6914, 0.7405], ["C", "2i", 0.142, 0.7773, 0.2805], ["C", "2i", 0.2284, 0.2619, 0.2261], ["C", "2i", 0.269, 0.2758, 0.3231], ["C", "2i", 0.284, 0.7342, 0.1232], ["C", "2i", 0.3107, 0.7462, 0.2189], ["C", "2i", 0.3882, 0.2279, 0.1614], ["C", "2i", 0.3736, 0.7477, 0.4188], ["H", "2i", 0.129, 0.0715, 0.578], ["H", "2i", -0.0539, 0.6554, 0.4336], ["H", "2i", 0.1888, 0.1693, 0.7171], ["H", "2i", 0.058, 0.7712, 0.5133], ["H", "2i", 0.2339, 0.1911, 0.8881], ["H", "2i", 0.4128, 0.7089, 0.0767], ["H", "2i", 0.3615, 0.7603, 0.4951], ["H", "2i", 0.4633, 0.7267, 0.2485], ["H", "2i", 0.5231, 0.4061, 0.5885], ["H", "2i", 0.4403, 0.863, 0.3854], ["N", "2i", 0.1687, 0.7837, 0.3753], ["N", "2i", 0.2534, 0.6718, 0.6837], ["N", "2i", 0.297, 0.2867, 0.4038], ["N", "2i", 0.4876, 0.8019, 0.8956]], "relaxed_in": "r²SCAN+rVV10", "starting_structure": "a measured one from the Crystallography Open Database"}, "ground_state": {"method": "r²SCAN+rVV10", "program": "dft", "energy_above_hull_meV_per_atom": 367, "magnetic_order": "none"}, "notes_on_the_results": {"notes": ["The basins leave out 3% of the cell, where the density is under 0.001 electrons per bohr³.", "The remaining notes are on the crystal's structure and ground state.", "The crystal's relaxation moved far from the starting structure.", "Its volume ends 7% smaller than in the measured structure from which it began. The calculation leaves out thermal and zero-point expansion.", "In our tests on crystals of molecules, so narrow a gap in r²SCAN+rVV10 was typically 25 to 40% narrower than HSE06's, which may itself be too narrow."]}, "run_times": {"this_property": ["r²SCAN+rVV10 all-electron LAPW single point with Bader charges (58 atoms, 72 k-points): 5.4 min on 16 vCPUs (Intel Xeon)."]}}